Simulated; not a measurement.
{"formula": "CaAgCuF6", "space_group": "P-31c", "property": "effective masses", "method": {"name": "r²SCAN without spin–orbit coupling or phonons, as the bare bands' conductivity masses, averaged over each edge's carriers at 300 K", "program": "The DFT code and BoltzTraP2 26.3.1", "known_error": "We have no test on magnets or on bands as narrow as its electrons' and holes', whose masses depend strongly on the functional, and whose real carriers often hop as small polarons."}, "notes": ["A carrier's mass is the harmonic mean over directions.", "The distance to the next band is the least at one k-point, among the states within 0.1 eV of the edge.", "The moments are held in their order, which a real crystal may have lost at 300 K. Another order, even of nearly the same energy, can halve or double a heavy mass.", "Values are capped at 50 mₑ. A heavier mass is only rough, and the interpolation's noise can make it far too light.", "Coordinates of k are in the reciprocal axes of the conventional cell.", "The remaining notes are on the crystal's structure and ground state.", "r²SCAN can choose the wrong magnetic order, or give one to a crystal that really has none."], "caution": "Some of these results are doubtful; see the notes after them.", "values": {"electron_mass_mₑ": 3.6, "electron_masses_by_direction_mₑ": {"in the ab plane": 2.4, "along c": "over 50"}, "electron_density_of_states_mass_mₑ": 6.9, "effective_density_of_conduction_states_at_300_K_per_cm3": 4.6e+20, "conduction_bottom_at": "near k = (0.33, 0.33, 0.25)", "distance_to_the_next_conduction_band_of_its_spin_eV": 0.18, "hole_mass_mₑ": 3.8, "hole_masses_by_direction_mₑ": {"in the ab plane": 4.0, "along c": 3.4}, "hole_density_of_states_mass_mₑ": 5.2, "effective_density_of_valence_states_at_300_K_per_cm3": 3e+20, "valence_top_at": "near k = (0.33, 0.33, 0.25)", "distance_to_the_next_valence_band_of_its_spin_eV": 0.0}, "structure": {"cell": {"a": 5.592, "c": 9.194}, "sites": [["Ag", "2b", 0, 0, 0], ["Ca", "2c", "1/3", "2/3", 0.25], ["Cu", "2d", "2/3", "1/3", 0.25], ["F", "12i", 0.0461, 0.3797, 0.6349]], "relaxed_in": "r²SCAN", "starting_structure": "a calculated one from the Alexandria database"}, "ground_state": {"method": "r²SCAN", "program": "dft", "energy_above_hull_meV_per_atom": 65, "magnetic_order": "antiferromagnetic"}, "notes_on_the_results": {"notes": ["Electrons, whose edge lies at a point near k = (0.33, 0.33, 0.25): 2.42 mₑ in the ab plane and 450 along c, with a harmonic mean of 3.62. Their density-of-states mass, with all bands and valleys, is 6.93 mₑ. At the edge's own wavevector, the next band of its spin lies 0.32 eV higher. Among the states within 0.1 eV of the edge, that vertical distance falls to about 0.18 eV.", "The gap of these bands, 0.49 eV, is well under HSE06's, 1.37, but HSE06 can overstate the gaps of such compounds, so either may be the nearer.", "The real crystal may be a metal, without these band edges.", "The remaining notes are on the crystal's structure and ground state.", "Without a U, the gap in r²SCAN of a compound with moments on an open d shell can be several times too narrow."]}, "run_times": {"this_property": ["r²SCAN single point with band energies, 6 runs (18 atoms, 196 k-points, spin-polarised): from 22 s (bands at 2 k-points) to 1.8 min (bands at 320 k-points) on 16 vCPUs (AMD EPYC), summing to 5.3 min.", "BoltzTraP2, band interpolation and Boltzmann transport (18 atoms, 12 bands, 305 irreducible k-points): 9 s on 4 vCPUs (AMD EPYC).", "Together these used 85 vCPU-minutes."]}}